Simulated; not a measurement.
{"material": "amorphous Al₃₈Zr₃₅Si₂₇ oxide", "nominal_atomic_percent": {"Al": 13.52, "O": 64.41, "Si": 9.61, "Zr": 12.46}, "how_its_cells_were_made": "The learned potential PET-MAD-S 1.6 cooled 6 melts of about 103 atoms (starting temperature 3700 to 4400 K) at 81 to 97 K/ps, with its pressure corrected to DFT's, to 45% of their starting temperature, and then to 300 K in a few ps. VASP, in r²SCAN+rVV10 without spin, then relaxed each glass's atoms and volume at 0 K. Springs kept the hot anions from pairing. So fast a quench leaves more disorder than a real glass has, and the composition may really crystallise or unmix.", "cell": "Number 5 of 6. One cell's values scatter about the glass's.", "atoms_in_the_cell": {"Al": 14, "O": 67, "Si": 10, "Zr": 13}, "structure": {"method": "A learned potential's quench, last relaxed in r²SCAN+rVV10 by our DFT code.", "cubic_cell_side_angstrom": 10.738, "positions_angstrom": {"Al": [[6.47, 6.76, 7.5], [5.05, 1.52, 0.49], [7.43, 6.8, 10.62], [7.96, 3.88, 1.51], [5.97, 6.94, 4.41], [5.78, 4.21, 6.23], [4.47, 2.73, 3.47], [4.55, 7.01, 9.99], [3.46, 5.19, 4.35], [1.48, 0.83, 10.05], [1.33, 2.96, 3.73], [1.2, 4.91, 6.24], [1.06, 4.59, 1.19], [7.78, 1.15, 0.43]], "O": [[1.92, 2.46, 9.59], [0.46, 0.27, 0.63], [2.38, 8.0, 7.49], [4.62, 3.95, 4.9], [2.93, 5.91, 6.13], [0.75, 7.36, 9.78], [5.77, 1.71, 4.32], [2.01, 8.35, 4.25], [7.36, 6.92, 3.34], [6.19, 7.14, 9.35], [7.27, 3.33, 5.8], [10.31, 10.19, 3.35], [7.81, 1.28, 9.37], [10.52, 1.44, 9.09], [9.26, 9.89, 9.19], [4.39, 1.94, 1.95], [6.16, 5.91, 5.82], [9.09, 0.86, 7.0], [5.16, 3.39, 7.74], [9.07, 7.13, 10.15], [9.01, 2.46, 1.1], [8.81, 5.27, 4.85], [3.93, 4.45, 2.61], [4.24, 6.79, 4.07], [6.17, 0.06, 0.43], [4.71, 1.88, 9.54], [1.28, 5.98, 2.22], [4.91, 4.23, 10.53], [4.51, 9.12, 1.49], [8.72, 3.46, 8.52], [4.77, 7.5, 7.18], [6.35, 0.23, 6.78], [10.55, 3.7, 6.62], [9.79, 7.35, 3.71], [1.39, 0.49, 5.7], [8.66, 10.72, 1.41], [3.45, 1.84, 6.56], [7.44, 4.99, 0.11], [0.16, 6.32, 6.11], [7.21, 3.5, 3.09], [8.34, 9.39, 4.86], [3.74, 10.18, 7.85], [4.43, 6.47, 0.88], [2.83, 2.0, 4.04], [3.91, 10.49, 5.0], [8.18, 1.2, 4.36], [1.8, 4.42, 4.59], [9.07, 5.17, 2.16], [10.03, 8.34, 1.48], [10.58, 9.34, 6.37], [10.69, 1.95, 4.05], [0.93, 3.05, 2.01], [3.66, 5.95, 8.86], [1.88, 4.34, 7.87], [1.88, 8.82, 1.17], [2.6, 4.56, 0.3], [6.63, 9.85, 2.84], [7.06, 8.24, 0.93], [1.41, 9.97, 9.14], [3.13, 0.24, 0.1], [3.53, 8.54, 9.88], [6.91, 5.06, 7.94], [10.08, 5.53, 8.33], [8.16, 7.12, 7.04], [0.0, 4.81, 10.51], [5.69, 8.59, 4.98], [6.65, 2.55, 0.53]], "Si": [[3.39, 6.69, 7.45], [2.84, 0.97, 5.33], [3.22, 9.46, 0.59], [8.75, 6.02, 3.46], [9.13, 0.67, 8.58], [2.7, 9.22, 8.54], [10.34, 6.22, 9.73], [6.08, 9.47, 1.37], [4.03, 4.91, 1.04], [7.24, 2.53, 4.36]], "Zr": [[0.1, 3.44, 8.65], [6.52, 10.49, 4.89], [10.55, 9.06, 10.43], [8.64, 9.12, 2.77], [4.87, 1.11, 7.67], [10.11, 0.31, 5.36], [10.27, 1.24, 2.13], [0.94, 7.8, 2.68], [9.65, 7.8, 5.87], [8.79, 4.88, 6.82], [3.41, 3.71, 9.14], [6.88, 3.53, 9.36], [3.63, 8.49, 5.29]]}}, "density": {"method": "The volume that VASP's r²SCAN+rVV10 gave after the learned potential's quench.", "known_error": "It was 4% from the measured density (root mean square) in 45 oxide glasses and dense films.", "g_per_cm3": 3.91}, "thermal_conductivity": {"method": "Calculated by the harmonic theory of Allen and Feldman, in r²SCAN+rVV10 without spin, by our plane-wave PAW DFT code. That relaxed the cell's atoms again at its volume, to 0.003 eV/Å, and found its force constants by perturbation theory, at 500 eV and Γ. They were interpolated to 4×4×4 wavevectors, with the long-ranged forces of the Born charges. A mode's diffusivity sums its couplings to the others by the heat flux, and we gave that sum's delta function a Gaussian's standard deviation of 1.3 meV, which is four spacings of the lower half of the modes. The modes have Bose–Einstein statistics, and the structure is frozen at every temperature. Anharmonicity, the long free paths of sound waves, any electrons' heat and a film's interfaces are left out.", "known_error": "It usually reads low, and it failed its check on films. For about 55 bulk oxide glasses at room temperature, it gave a median 0.8 of the measured value, and 0.65 to 1.1 for eight in ten. About a quarter of those were measured as diffusivities, which we multiplied by our own heat capacities. For 19 oxide and nitride films the median was 0.8 too, but that range was 0.5 to 1.6, and it predicted the changes between one laboratory's films no better than assuming none. In–Zn and In–Ga–Zn oxides read 0.45 to 0.75, and no oxide of Hf or Zr could be checked. Other temperatures are nearly unchecked, and the cold values can be much lower still, as Si₃N₄'s was at 100 K.", "at_300_k_w_per_m_k": 0.976, "along_x_y_and_z_at_300_k_w_per_m_k": [0.973, 0.973, 0.984], "by_temperature_w_per_m_k": {"100 K": 0.442, "150 K": 0.644, "200 K": 0.792, "250 K": 0.898, "300 K": 0.976, "400 K": 1.08, "500 K": 1.14, "600 K": 1.17}}, "dielectric_response": {"method": "Perturbation theory in r²SCAN+rVV10 by our DFT code, on a shifted 2×2×2 mesh, with the ions' part from the harmonic modes at Γ. One soft mode can dominate that part in a cell.", "known_error": "These weren't themselves checked against measurements. In 356 oxide cells both constants were a median 2% above those of a method in VASP, whose static constant erred by about 25% against measured oxides. That one was 1.6 to 1.8 times too high for five of nine films with much La or Zr, and only 0.4 to 0.6 of the four highest measured constants, those of Nb₂O₅, SrTa₂O₆, LaLuO₃ and a bismuth borate.", "electronic_dielectric_constant": 3.36, "static_dielectric_constant": 13.6, "mean_born_charges_e": {"Al": 2.97, "O": -2.03, "Si": 3.35, "Zr": 4.69}}, "run_times": ["r²SCAN+rVV10 relaxation, perturbation theory with a field and Allen–Feldman sums in our DFT code (104 atoms): 553 s on 16 vCPUs (AMD EPYC)."]}